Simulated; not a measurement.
{"formula": "Mg6Pd5Cu", "space_group": "Immm", "property": "orbital make-up of the electronic states", "method": {"name": "r²SCAN, with Löwdin's projections of the states", "program": "our DFT code", "known_error": "In our tests on 61 crystals, our DFT code and VASP agreed within 0.05 eV on a centre and 1 point on a share nine times in ten, but another choice of orbitals often changes a share by 10 to 60% of itself, and typically moves a centre by 0.1 eV, or by 0.3 for an early metal's d and 0.7 for a metal's p."}, "notes": ["Our DFT code projects the states on free atoms' orbitals, made orthogonal by Löwdin's method, and our own script averages over energy, so counts and shares are approximate.", "A shell's centre is the mean energy of the middle 80% of its filled states, over all its element's atoms, and its marks are the means around their 10% and 90% points. Its count includes its share of the bonds, so a formally empty shell has one too.", "Energies are from the Fermi level, and states are counted down to −12 eV. A shell may have gaps between its marks, so its centre is a mean and needn't be a level. Weight in a distant band can pull a mark far out, and the centre too.", "Densities of states are of both spins, and are converged to about 5%, except beside narrow peaks and in dips. Those at the Fermi level are averaged over about 0.1 eV, so beside a steep edge they take in its tail."], "caution": "Some of these results are doubtful; see the notes after them.", "values": {"filled_shells": {"Pd 4d": {"electrons_per_atom": 9.7, "centre_eV": -3.22, "lower_mark_eV": -4.4, "upper_mark_eV": -2.2}, "Cu 3d": {"electrons_per_atom": 9.9, "centre_eV": -3.08, "lower_mark_eV": -3.8, "upper_mark_eV": -2.4}}, "states_at_the_fermi_level_per_eV_per_atom": 0.37, "mean_states_per_eV_per_atom_in_ranges_from_the_fermi_level": {"−1.5 to 0 eV": 0.27, "−0.3 to 0 eV": 0.36, "0 to 0.3 eV": 0.35, "0 to 1.5 eV": 0.3}, "shares_at_the_fermi_level_percent": {"Pd 4d": 22, "Cu 3d": 2, "the rest": 77}, "states_at_the_fermi_level_per_eV_per_atom_of_its_element": {"Pd 4d": 0.19, "Cu 3d": 0.081}}, "structure": {"cell": {"a": 4.477, "b": 6.247, "c": 13.432}, "sites": [["Mg", "4g", 0, 0.2495, 0], ["Mg", "8l", 0, 0.2503, 0.333], ["Pd", "2b", 0, 0.5, 0.5], ["Pd", "4i", 0, 0, 0.1661], ["Pd", "4j", 0.5, 0, 0.335], ["Cu", "2c", 0.5, 0.5, 0]], "relaxed_in": "r²SCAN", "starting_structure": "a calculated one from the Alexandria database"}, "ground_state": {"method": "r²SCAN", "program": "our DFT code", "energy_above_hull_meV_per_atom": 14, "magnetic_order": "none"}, "notes_on_the_results": {"notes": ["Within 1.5 eV of the Fermi level the density of states, per eV and atom and averaged over about 0.1 eV, is highest (0.39) at −0.45 eV. Within 1.5 eV of the Fermi level it is lowest (0.19) at −0.85 eV.", "The rest of the states lies in shells that aren't named, such as most elements' outer s, or in no orbital, as between the atoms. At the Fermi level it is so large that the named shells are a poor description. Most metals' empty p shells aren't projected on, so their neighbours' counts and shares take in part of that weight.", "The remaining notes are on the crystal's structure and ground state.", "The crystal's relaxation began in space group C2/m with 12 atoms in the primitive cell, and ended within 0.03 Å of the higher symmetry of space group Immm."]}, "run_times": {"this_property": ["Our DFT code, r²SCAN single point with density of states (12 atoms, 441 k-points, 2,304-point k-mesh for the density of states): 55 s on 16 vCPUs (AMD EPYC)."]}}